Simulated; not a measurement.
{"fragment": "H2O", "formula": "H2O", "covered_by": "(Cp)*, 4 in the cell, or 2.4 a nm²", "abbreviations": {"Cp": "cyclopentadienyl, C5H5"}, "face": "Mo(321)", "about": "Part of a network of reactions for the thermal atomic layer deposition of Mo on itself. The slab was cut from the crystal at rev-vdW-DF2's lattice (a = 3.149 Å), and is 8.2 Å thick, with its lowest 45% of atoms held. It has narrow (110) terraces, between close-packed steps. In rev-vdW-DF2's tests of this slab with Cl, CO and an adatom, a finer k-mesh than the energies' moved an energy of adsorption by up to 0.02 eV (0.9%), a wider cell (where the site was the same) by 0.010 eV (0.5%), and more held layers by 0.007 eV (0.4%), where the percentages are of those energies' mean size.", "method": "Plane-wave PAW DFT in our DFT code. rev-vdW-DF2 made the structures and vibrations, from starts that learned potentials proposed, and r²SCAN+rVV10, optB88-vdW and RPBE are single points on those structures. optB88-vdW is close kin to rev-vdW-DF2, so their agreement shows little. RPBE has no dispersion, so it binds large fragments too weakly, to the slab and to each other. A star marks what is adsorbed. Energies are electronic, with no zero-point energy unless they say so. PET-MAD ran with D3 dispersion. The slab is Mo99, with its lowest 45 atoms held, in a cell of 1.67 nm² by 25 Å, with a dipole correction. Its k-mesh is 2×2 shifted for structures and 2×2 shifted for energies, which are extrapolated from a Gaussian smearing of 0.2 eV. Each energy had a search for lower electronic states. rev-vdW-DF2's also tested for a magnet, and the other methods have spin only where it found one. In a bond or a structure the slab's atoms are marked (s) and the layer's (l), and z is from the slab's highest atom under the layer alone. Atoms count as bonded within 1.22 times the sum of their covalent radii plus 0.1 Å, and hollows of different stacking aren't told apart. Wavenumbers are with the slab held still, so by the reduced mass the stretch of a bond to one of its atoms is too low, by up to about half where that atom is much the lighter. The layer is held still too, so the stretch of a heavy atom's bond to one of its light atoms can be several times too low. The layer's copies are spectators, and whatever the equation names is added to them. Every structure has that same count, which stay whole on the slab but are arranged anew, and its energy is taken against the layer alone, as its own search arranged it, which needn't be the lowest way. What is added can squeeze the spectators into the rest of a small cell, which can cost more than on a wide face at this coverage. Only a metal atom that is added, bare or in a complex, may bond to spectators, and not if one of its ligands is their like. Any other bond to one counts as another species, and so as another step. Whether such a layer would form, or last at a process's temperature, isn't tested here.", "the_layer_alone_in_rev-vdW-DF2": {"copies_by_their_bonds": {"C to 1 Mo; C to 2 Mo (×4)": 2, "C to 1 Mo (×4); C to 2 Mo": 2}}, "known_errors": ["Against 9 binding energies of H, O and small molecules on Ru, Rh and Ir, derived from measurements, the mean absolute error was 0.33 eV (29% of the mean size) in rev-vdW-DF2, 0.49 (43%) in r²SCAN+rVV10, 0.33 (29%) in optB88-vdW and 0.29 (25%) in RPBE. In rev-vdW-DF2, all of them were too strong. RPBE's error is mostly that of NH₃ and two alkanes, which it binds too weakly or not at all. In rev-vdW-DF2, 7 differences between them of over 0.2 eV (0.61 on average) were 25% off, and 100% had the right sign. So rev-vdW-DF2 missed our pass mark (0.2 eV and 25%, with differences under 50% off and 85% right in sign). Trends between faces are barely tested. No measured case had a halogen, a precursor or a large ligand, or was on Mo or a compound.", "That check is of clean faces. Among spectators only two values were checked, water's binding among O on Ru and CO's barrier to burning among O on Rh (with 0.44 of a layer, against the measured 0.5), and the mean absolute error was 0.18 eV (20% of the mean size) in rev-vdW-DF2, 0.33 (37%) in r²SCAN+rVV10, 0.18 (21%) in optB88-vdW and 0.27 (30%) in RPBE. These are too few for a pass.", "A lower arrangement may exist. A fragment that is no step's reactant has seldom had such a start.", "Of 161 random states and tops on covered faces, a search twice as long from another seed found one lower by over 0.1 eV for 29 (18%), by 1.12 eV at most, and only a higher one for 25. It found one for 1 of the 2 that had none.", "In 14 random cases with no spin in the narrower cells, VASP's r²SCAN+rVV10 gave the saddles' heights over their two ends within 0.008 eV of this program's on average (1.0% of their mean size), and 0.04 eV at worst."], "search": "The learned potential PET-MAD relaxed 65 starts, and then 32 changes to the lowest. Another learned potential relaxed the lowest again. DFT relaxed 4 of the proposed structures.", "reaction": "H2O(g) → H2O*", "its_energy_eV": {"covered": {"rev-vdW-DF2": -0.6, "r²SCAN+rVV10": -0.72, "optB88-vdW": -0.61, "RPBE": -0.01, "range": "0.71 eV, 146% of their mean size (0.12 eV without RPBE)", "signs": "too near zero to tell"}, "clean": {"rev-vdW-DF2": -0.85, "r²SCAN+rVV10": -0.98, "optB88-vdW": -0.85, "RPBE": -0.47}}, "rise_from_the_clean_face_eV": {"rev-vdW-DF2": 0.25, "r²SCAN+rVV10": 0.26, "optB88-vdW": 0.24, "RPBE": 0.46, "range": "0.22 eV, 73% of their mean size (0.02 eV without RPBE)", "signs": "agree"}, "in_rev-vdW-DF2": {"bonded": "O to 1 Mo", "bonded_on_the_clean_face": "O to 1 Mo", "bonds_to_the_slab_Å": {"O1–Mo(s)": [2.42]}, "own_bonds_Å": {"O1–H2": 0.98, "O1–H3": 1.0}, "bader_charge_e": -0.1, "bader_charges_e": {"O1": -1.16, "H2": 0.55, "H3": 0.52}, "work_function_eV": {"the_layer_alone": 3.46, "with_it": 3.48}, "wavenumbers_cm-1": "141 153 197 259 410 638 1510 3088 3527", "to_the_nearest_spectators_Å": ["H2–H(l) 1.91", "O1–H(l) 2.23", "O1–H(l) 2.63"], "structure_Å": "O1 0.00 0.00 1.23; H2 0.97 0.10 1.16; H3 -0.16 -0.91 0.84; Mo(s) -0.28 0.92 -0.99; H(l) 2.78 0.51 1.65; H(l) -2.18 0.04 1.72; H(l) -0.92 2.16 2.41"}, "notes": ["Some of the clean face's values are from a cell of another width."], "run_times": ["a search for a fragment's layers with the learned potential PET-MAD (189 atoms): 6,942 s on 16 vCPUs (AMD EPYC).", "anneals by molecular dynamics, and relaxations with a learned potential, and not DFT (139 atoms): 116 s on one shared H100.", "relaxations with a learned potential, and not DFT, 2 runs (139 to 142 atoms): 2 s each on one shared H100.", "rev-vdW-DF2 relaxation of a slab in our DFT code, 8 runs (139 to 142 atoms): 289 to 945 s each on 16 vCPUs (AMD EPYC, Intel Xeon).", "rev-vdW-DF2 single point on a slab in our DFT code, with a search for lower electronic states, 4 runs (139 to 142 atoms): 64 to 718 s each on 16 vCPUs (AMD EPYC).", "a search for a fragment's poses with the learned potential PET-MAD (102 atoms): 138 s on 16 vCPUs (AMD EPYC).", "a search for a fragment's poses among spectators with the learned potential PET-MAD (142 atoms): 766 s on 16 vCPUs (AMD EPYC).", "r²SCAN+rVV10 single point on a slab in our DFT code, with a search for lower electronic states, 2 runs (139 to 142 atoms): 277 to 346 s each on 16 vCPUs (AMD EPYC).", "optB88-vdW single point on a slab in our DFT code, with a search for lower electronic states, 2 runs (139 to 142 atoms): 80 to 95 s each on 16 vCPUs (AMD EPYC, Intel Xeon).", "RPBE single point on a slab in our DFT code, with a search for lower electronic states, 2 runs (139 to 142 atoms): 65 to 71 s each on 16 vCPUs (AMD EPYC).", "rev-vdW-DF2 force constants of an adsorbate by finite differences in our DFT code (142 atoms): 867 s on 16 vCPUs (Intel Xeon)."]}